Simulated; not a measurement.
{"formula": "Pt8Ga2Sb", "space_group": "C2/m", "property": "optical response and colour of a metal", "method": {"name": "r²SCAN", "program": "dft", "known_error": "In our tests on 21 metals, its reflectance near 633 nm missed the measured one by 4 percentage points in the median, but by 19 to 28 in copper, TiN and AuAl₂, and in an earlier test by 38 in VN."}, "notes": ["The spectrum is that of independent particles, without local fields or spin–orbit coupling. The free electrons' damping isn't calculated, but taken as 0.1 eV. The transitions between bands are smeared by 0.1 eV, and their lifetimes, which would smooth peaks and dips, are left out.", "A reflectance is a flat surface's at normal incidence, and the colour is that of its mirror reflection in daylight. They and ε are means over polarisations. The film is free-standing and has that mean ε, and the sunlight is AM1.5G. The sphere is far smaller than the wavelength, and a value for a range is a mean over photon energy.", "The lowest plasmon is taken as the first energy at which ε₁ rises through zero with an ε₂ under 2, or under 5 if that zero is sharp."], "values": {"unscreened_plasma_energy_of_free_electrons_eV": 4.42, "least_unscreened_plasma_energy_over_polarisations_eV": 4.09, "polarisation_of_plasmon_and_onset": "in the direction in which the crystal conducts best", "lowest_plasmon_eV": null, "interband_onset_eV": null, "reflectance_percent": {"450 nm": 51, "550 nm": 55, "633 nm": 58, "650 nm": 59}, "permittivity_at_633_nm": {"ε1": -4.3, "ε2": 20}, "interband_ε2": {"0.5 eV": 79, "0.75 eV": 51, "1 eV": 37, "1.25 eV": 32, "1.5 eV": 27, "2 eV": 20, "3 eV": 14, "5 eV": 7.8}, "plasmonic_quality_−ε1/ε2_at_633_nm": 0.21, "colour_CIELAB": {"L*": 79, "a*": 1, "b*": 4, "C*": 4}, "sunlight_absorbed_by_an_opaque_piece_percent": 38, "daylight_through_a_10_nm_film_percent": 24, "width_of_hyperbolic_range_eV": 0.0, "absorption_of_a_small_sphere_in_water_um2_per_um3": {"400 to 700 nm": 16, "700 to 1350 nm": 4.8}, "mean_interband_ε2_from_800_to_2500_nm": 42}, "structure": {"cell": {"a": 14.169, "b": 3.85, "c": 6.637, "beta": 104.04}, "sites": [["Pt", "4i", 0.0989, 0, 0.5021], ["Pt", "4i", 0.1752, 0, 0.9521], ["Pt", "4i", 0.3258, 0, 0.7203], ["Pt", "4i", 0.4747, 0, 0.2634], ["Ga", "4i", 0.2951, 0, 0.3154], ["Sb", "2a", 0, 0, 0]], "relaxed_in": "r²SCAN", "starting_structure": "a calculated one from the Alexandria database"}, "ground_state": {"method": "r²SCAN", "program": "dft", "energy_above_hull_meV_per_atom": 85, "magnetic_order": "none"}, "notes_on_the_results": {"notes": ["The free electrons' plasma energy is 4.42 eV (5.0 at 10° from c, 4.1 along b and 4.1 at 24° from a). The plasmon is given for light polarised in the direction in which the crystal conducts best. That polarisation's ε₁ first rises through zero at 4.25 eV, but with an ε₂ of 8.0 that is too damped to count as a plasmon. That polarisation has no plasmon up to 24 eV.", "For light polarised in the direction in which the crystal conducts best, the ε₂ of the transitions between bands is already over 1 at 0.3 eV, the lowest energy that is looked at, so no onset is given.", "At 633 nm, depending on the polarisation, the reflectance runs from 57 to 59%, a contrast of 2 points.", "The absorption of a small sphere of it in water has no strong, clear peak between 0.5 and 5 eV, but rises to 55 μm² per μm³ by 5 eV. The sphere's plasmon needs ε₁ near −3.5 and a small ε₂.", "From 4.01 eV to 5.05 eV, ε₁ is negative for one polarisation and positive for another, and that is the widest of several such stretches. But to count as hyperbolic it has to be larger in size than ε₂ in both, and no such range is 0.05 eV wide. Within that stretch it comes nearest at 4.43 eV, where ε is −0.67 + 8.3i at 49° from a and 0.68 + 8.5i at 34° from c."]}, "run_times": {"this_property": ["r²SCAN single point with independent-particle optics (11 atoms, 405 k-points, 188 bands, k·p interpolation between the k-points): 3.0 min on 16 vCPUs (Intel Xeon)."]}}